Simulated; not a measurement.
{"subject": "Segregation of Cl to the coincidence interface of Mo(110) with bcc Ta(110)", "series": ["Guests at the coincidence interface of Mo(110) with bcc Ta(110), in which the guest changes", "Cl at the interfaces of Mo (bcc), in which the other material or the faces that meet changes"], "method": "Plane-wave PAW r²SCAN, at a cutoff of 450 eV, with no spin–orbit coupling, zero-point energy or entropy. The periodic cell has 87 sites and one guest for every 0.63 nm² of the interface, 8.2 Å from its images. Its size is fixed, and its second interface, whose atoms are held, is 13.6 Å away across the Mo. The learned potential PET-MAD proposed forms at the interface from 86 starts. r²SCAN relaxed 8 of those forms, mostly the likeliest to be lowest. The perfect crystal, in a cell of 128 sites, was searched likewise. The starts had the guest both on sites and in holes, and an atom that it replaces goes to the perfect crystal. The interface has more symmetry than the whole cell, so some of the forms that were relaxed may be near copies. Only the lowest of any that match is listed. A guest beside a vacancy wasn't tried, and a large one may lie lower there. Nor was it tried on the sites of the Ta or inside that, where it may lie lower. Relaxations ran to 0.015 eV/Å, looser than the program's default, on 6 k-points with a Gaussian smearing of 0.25 eV. Each energy is a single point on 38 k-points, at a smearing of 0.15 eV, with a search for lower electronic states, extrapolated to no smearing. In those the program solves a few k-points and interpolates to the rest, which isn't its default, and the search's trials take a coarser mesh. The other cells' meshes are about as dense. The other methods are such single points on r²SCAN's lowest structures, scaled to their own volume of Mo: PBEsol (390 eV, lengths × 0.9932) and RPBE (390 eV, lengths × 1.008). Neighbours are an element's atoms up to 1.25 times as far as its nearest. A segregation energy is a form's energy less that of the guest's lowest form in the perfect crystal, so a negative one means that the interface binds it. Whether the guest would dissolve or precipitate isn't tested.", "known_errors": "In our tests on 6 cases at interfaces, twice the area moved the lowest segregation energy by 0.04 eV on average (8% of the mean size, and at most 0.11 eV), and the change in the work of separation by 0.07 eV on average (8% of the mean size, and at most 0.18 eV). Harder searches on other potentials found a form over 0.05 eV lower, in the bulk or at the interface, in none of 20 random cases, and on the faces in 4 of 20. None of those tests had a compound wire or SiO2. ", "lab_check": "Too few measurements could be compared to pass or fail our segregation energies at interfaces. Against the only one, a loosely measured enthalpy at Al's interface with Al₂O₃, r²SCAN bound the guest too weakly, by 57% of the measured size.", "clean_interface": {"method": "r²SCAN", "surface_cells_of_wire_and_partner": [9, 8], "angle_between_their_shortest_lattice_vectors_deg": 19.5, "wire_strain_percent": 0, "partner_principal_strains_percent": [1.1, 1.1], "wire_thickness_A": 13.6, "partner_thickness_A": 9.3, "wire_atoms_in_a_full_layer": 9, "wire_atoms_added_at_the_interface": 1, "wires_outer_layers": [{"atoms": 1, "spacing_from_the_partners_first_layer_A": 0.08}, {"atoms": 9, "spacing_from_the_partners_first_layer_A": 2.32}], "pairs_across_the_interface": {"Mo-Ta": {"shortest_A": 2.66, "within_3.89_A": {"pairs_per_nm2": 64.9, "mean_A": 3.0}}}, "work_of_separation_J_m2": 5.29, "parted_face": "The faces keep the interface's own arrangement or number of atoms, so they aren't both perfect.", "work_of_adhesion_against_a_perfect_face_J_m2": 5.01, "work_of_parting_one_layer_within_the_wire_J_m2": 6.02, "found_by": "learned potentials' searches over translations and the number of the wire's atoms, with the lowest forms relaxed in r²SCAN. The orientation and termination were chosen, and the interface was kept sharp."}, "doubts": ["Some of these results are doubtful; see the notes after them."], "in_the_perfect_crystal": [{"form": "in place of Mo", "r²SCAN": {"site_without_the_guest": {"neighbours": "14 Mo at a mean 2.91 Å", "Voronoi_volume_A3": 15.6}, "guest_off_that_site_A": 0.47, "guest_to_neighbours_A": {"Mo": [2.49, 2.49, 2.49, 2.49, 2.77, 3.04, 3.05, 3.05, 3.05]}, "guest_Voronoi_volume_A3": 15.7, "largest_move_of_the_host_A": 0.09, "guest_Bader_charge_e": -0.8}}], "at_the_interface": [{"form": "in place of Mo, 1.0 Å from the plane, towards the Ta (the roomiest site)", "r²SCAN": {"site_without_the_guest": {"neighbours": "4 Mo at a mean 2.96 Å and 7 Ta at a mean 2.81 Å", "Voronoi_volume_A3": 16.6}, "guest_off_that_site_A": 0.46, "guest_to_neighbours_A": {"Mo": [2.51, 2.58, 3.04], "Ta": [2.53, 2.6, 2.67, 2.73, 2.82, 3.07, 3.1]}, "guest_Voronoi_volume_A3": 15.3, "largest_move_of_the_host_A": 0.36, "guest_Bader_charge_e": -1.01, "segregation_energy_eV": -1.84}}, {"form": "in place of Mo, 0.7 Å from the plane", "r²SCAN": {"site_without_the_guest": {"neighbours": "10 Mo at a mean 2.89 Å and 4 Ta at a mean 3.02 Å", "Voronoi_volume_A3": 16.0}, "guest_off_that_site_A": 0.67, "guest_to_neighbours_A": {"Ta": [2.48, 2.48, 2.68, 2.97], "Mo": [2.57, 2.57, 3.09, 3.1]}, "guest_Voronoi_volume_A3": 16.3, "largest_move_of_the_host_A": 0.09, "guest_Bader_charge_e": -0.87, "segregation_energy_eV": -0.44}}, {"form": "in place of Mo, 0.7 Å from the plane", "r²SCAN": {"site_without_the_guest": {"neighbours": "10 Mo at a mean 2.89 Å and 4 Ta at a mean 3.01 Å", "Voronoi_volume_A3": 15.9}, "guest_off_that_site_A": 0.69, "guest_to_neighbours_A": {"Ta": [2.47, 2.47, 2.67], "Mo": [2.49, 2.52]}, "guest_Voronoi_volume_A3": 16.3, "largest_move_of_the_host_A": 0.14, "guest_Bader_charge_e": -0.88, "segregation_energy_eV": -0.34}}, {"form": "in place of Mo, 0.8 Å from the plane", "r²SCAN": {"site_without_the_guest": {"neighbours": "11 Mo at a mean 2.92 Å and 3 Ta at a mean 2.94 Å", "Voronoi_volume_A3": 15.8}, "guest_off_that_site_A": 0.66, "guest_to_neighbours_A": {"Mo": [2.47, 2.48], "Ta": [2.47, 2.48, 2.72]}, "guest_Voronoi_volume_A3": 16.1, "largest_move_of_the_host_A": 0.11, "guest_Bader_charge_e": -0.87, "segregation_energy_eV": -0.34}}, {"form": "in place of Mo, 3.5 Å from the plane (the tightest site)", "r²SCAN": {"site_without_the_guest": {"neighbours": "14 Mo at a mean 2.90 Å", "Voronoi_volume_A3": 15.5}, "guest_off_that_site_A": 0.51, "guest_to_neighbours_A": {"Mo": [2.43, 2.44, 2.54, 2.55, 2.69, 3.03, 3.03]}, "guest_Voronoi_volume_A3": 15.7, "largest_move_of_the_host_A": 0.07, "guest_Bader_charge_e": -0.8, "segregation_energy_eV": -0.08}}], "lowest_form": {"segregation_energy_eV": {"r²SCAN": -1.84, "PBEsol": -1.65, "RPBE": -1.58}, "agreement": "The methods agree on the sign. In r²SCAN, PBEsol and RPBE the interface binds the guest. They span 0.26 eV, or 14% of the largest."}, "cohesion": {"method": "The cell is parted between its two materials by 13 Å of vacuum, with a dipole correction, and relaxed. The change in the work of separation is the guest's energy on the faces less that in its lowest form at the interface (Rice and Wang's measure), so a positive one strengthens it and a negative one embrittles it. This is ideal brittle parting, with no plasticity, and it matters only as far as the guest gathers there. r²SCAN relaxed 3 of the potential's forms on the faces. The two materials stay joined at the cell's second interface.", "lab_check": "This sort missed its lab check, of the sign of a guest's effect on adhesion. With the guest in the lowest form that counted on either face, r²SCAN (in some cases r²SCAN+rVV10) had the right sign in 12 of 13 cases where it lowers a measured adhesion, and in 6 of 11 where it raises one (3 of 11 before we found values on oxides' faces unsound, and stopped counting them). With the guest kept on the wire's face those were 9 of 13 and 9 of 11. Most of the measurements are loose, and a bare face can be far more reactive than a real one.", "doubts": ["Some of these results are doubtful; see the notes after them."], "with_the_guest_on_the_face_of_the_wire": {"form": "in the outermost plane of the face of Mo, which is only of adatoms, with one Mo site left empty 3.2 Å away", "r²SCAN": {"site_without_the_guest": {"neighbours": "4 Mo at a mean 2.58 Å"}, "guest_off_that_site_A": 3.22, "guest_to_neighbours_A": {"Mo": [2.5, 2.58, 2.58]}, "largest_move_of_the_host_A": 0.13, "guest_Bader_charge_e": -0.65, "change_in_work_function_eV": 0.58, "segregation_energy_eV": -7.37}, "change_in_work_of_separation_eV_per_guest": {"r²SCAN": -5.53, "PBEsol": -5.23, "RPBE": -5.28}, "at_this_coverage": {"r²SCAN": {"J_m2": -1.4, "percent_of_the_clean_work": -26.5}}, "agreement": "The methods agree on the sign. In r²SCAN, PBEsol and RPBE it lowers the work of this parting, which isn't the easiest. They span 0.30 eV, or 5% of the largest."}, "with_the_guest_on_the_face_of_the_other_material": {"form": "1.8 Å beyond the outermost plane of the face of Ta, with one Mo site left empty on the other face", "r²SCAN": {"site_without_the_guest": {"neighbours": "4 Mo at a mean 2.58 Å"}, "guest_to_neighbours_A": {"Ta": [2.54, 2.55, 2.69]}, "largest_move_of_the_host_A": 0.12, "guest_Bader_charge_e": -0.74, "change_in_work_function_eV": -0.22, "segregation_energy_eV": -7.91}, "change_in_work_of_separation_eV_per_guest": {"r²SCAN": -6.07, "PBEsol": -5.63, "RPBE": -5.71}, "at_this_coverage": {"r²SCAN": {"J_m2": -1.54, "percent_of_the_clean_work": -29.1}}, "agreement": "The methods agree on the sign. In r²SCAN, PBEsol and RPBE it lowers the work of separation of the interface. They span 0.44 eV, or 7% of the largest."}, "notes_on_the_results": {"doubts": ["The site that is left empty held a loosely bound atom. The value with the guest on the Ta includes that gain, while those of guests that leave no site empty don't."]}}, "structure": {"about": "The lowest form at the interface, relaxed in r²SCAN, in Å, from the guest outwards. The interface is normal to z.", "cell": [[8.186, 0.0, 0.0], [-2.729, 7.718, 0.0], [-0.627, 1.257, 22.919]], "atoms": "Cl 0.00 0.00 0.00; Mo 0.78 1.27 -2.02; Ta 0.05 0.20 2.52; Mo -1.01 -1.27 -2.01; Ta 2.59 -0.03 0.23; Ta 0.92 -2.49 0.26; Ta -1.04 2.51 0.22; Ta -2.80 0.15 0.26; Mo 1.78 -1.34 -2.07; Ta -1.84 -2.43 0.36; Ta 1.70 2.57 0.36; Mo -2.01 1.33 -2.06; Ta -0.07 -2.82 2.81; Ta -2.76 -0.87 2.81; Ta 2.87 1.22 2.75; Ta 2.61 -1.64 2.80; Ta 0.03 3.19 2.74; Mo 3.49 1.29 -2.03; Mo -0.14 -0.03 -4.24; Ta -2.55 2.00 2.79; Mo -0.13 -3.83 -2.02; Ta 3.64 -2.58 0.34; Ta -3.80 2.68 0.33; Mo 2.59 -0.03 -4.25; Mo 0.77 -2.62 -4.25; Mo -1.04 2.54 -4.25; Mo 4.47 -1.29 -2.02; Mo 2.63 -3.89 -2.03; Mo -2.87 -0.04 -4.25; Mo 1.68 2.54 -4.26; Ta 1.41 -0.70 5.01; Ta -1.23 1.18 5.01; Ta -2.75 -3.69 2.74; Mo -1.96 -2.61 -4.25; Ta -1.29 -1.68 5.06; Ta 1.44 2.19 5.05; Mo 3.50 -2.61 -4.23; Mo -3.78 2.54 -4.23; Ta -4.02 0.27 5.05; Ta -1.31 4.09 5.05; Mo 0.75 1.22 -6.47; Mo -1.07 -1.35 -6.47; Mo 1.66 -1.35 -6.48; Mo -1.98 1.23 -6.48; Mo 5.35 -3.85 -2.02; Ta 4.12 -2.63 5.07; Ta -4.03 3.14 5.05; Ta 0.24 0.22 7.32; Mo 3.48 1.23 -6.47; Mo -0.16 -3.92 -6.47; Ta -2.54 -0.56 7.34; Ta 0.03 -2.67 7.34; Mo 4.39 -1.35 -6.47; Ta 0.05 3.10 7.34; Mo 2.57 -3.92 -6.47; Ta 2.89 1.39 7.34; Ta 2.84 -1.62 7.33; Ta -2.62 2.24 7.37; Ta -2.75 -3.46 7.32; Mo -0.19 -0.09 -8.71; Mo 2.55 -0.10 -8.71; Mo -1.09 2.48 -8.70; Mo 0.72 -2.67 -8.71; Mo -2.91 -0.10 -8.70; Mo 1.63 2.47 -8.71; Mo 5.30 -3.92 -6.48; Mo -2.00 -2.67 -8.71; Mo 3.45 -2.67 -8.71; Mo -0.94 1.14 9.69; Mo -3.82 2.47 -8.71; Mo 0.03 -1.41 9.77; Mo 1.79 1.08 9.77; Mo -2.67 -1.55 9.77; Mo 2.77 -1.47 9.92; Mo -3.62 1.05 9.74; Mo 1.02 3.67 9.77; Mo -1.75 3.69 9.74; Mo 0.70 1.17 -10.92; Mo -1.13 -1.40 -10.92; Mo 1.57 -1.38 -10.93; Mo -2.02 1.16 -10.95; Mo -4.43 3.61 9.69; Mo 3.44 1.15 -10.92; Mo -0.19 -3.98 -10.92; Mo 4.34 -1.41 -10.93; Mo 2.52 -3.98 -10.92; Mo 5.29 -4.01 -10.94"}, "notes_on_the_results": {"doubts": ["One added Mo atom has entered the first layer of Ta, so this interface isn't quite sharp, and further mixing wasn't tried."]}, "run_times": ["relaxations with the learned potential PET-MAD, which propose the guest's sites, 3 runs (87 to 128 atoms): 75 to 168 s each on 16 vCPUs (AMD EPYC).", "r²SCAN relaxation, 19 runs (87 to 129 atoms): 177 to 1,219 s each on 8 vCPUs (AMD EPYC, Intel Xeon).", "r²SCAN single point, with a search for lower electronic states, in the DFT code, 2 runs (87 to 128 atoms): 340 to 1,122 s each on 16 vCPUs (AMD EPYC, Intel Xeon).", "r²SCAN single point, with a search for lower electronic states, in the DFT code (128 atoms): 35 s on one H100.", "PBEsol stresses of the perfect crystal, for its lattice, in the DFT code (1 atoms): 5 s on 16 vCPUs (AMD EPYC).", "PBEsol single point, with a search for lower electronic states, in the DFT code, 2 runs (128 atoms): 23 s each on one H200.", "RPBE stresses of the perfect crystal, for its lattice, in the DFT code (1 atoms): 4 s on 16 vCPUs (AMD EPYC).", "RPBE single point, with a search for lower electronic states, in the DFT code (128 atoms): 24 s on one H100.", "RPBE single point, with a search for lower electronic states, in the DFT code (128 atoms): 22 s on one H200.", "r²SCAN single point, with a search for lower electronic states, in the DFT code, 8 runs (87 atoms): 863 to 1,402 s each on 8 vCPUs (AMD EPYC, Intel Xeon).", "PBEsol single point, with a search for lower electronic states, in the DFT code, 5 runs (87 atoms): 458 to 4,342 s each on 8 vCPUs (AMD EPYC, Intel Xeon).", "RPBE single point, with a search for lower electronic states, in the DFT code, 5 runs (87 atoms): 342 to 4,101 s each on 8 vCPUs (AMD EPYC, Intel Xeon).", "r²SCAN single point, with a search for lower electronic states, in the DFT code, in which at least one calculation stopped for want of memory, 3 runs (87 atoms): 1,188 to 2,020 s each on 8 vCPUs (AMD EPYC).", "r²SCAN single point, with a search for lower electronic states, in the DFT code, 2 runs (87 atoms): 54 to 55 s each on one H200."]}